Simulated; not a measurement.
{"formula": "Fr2MnPo2", "space_group": "Ibam", "property": "refractive index and optical absorption", "method": {"name": "r²SCAN+rVV10 by independent particles, moved to HSE06's gap, without excitons, local fields, phonons or spin–orbit coupling", "program": "dft", "known_error": "We have no test on magnets, and in our tests on 54 other crystals with direct gaps over 1.2 eV, it missed the refractive index measured below the gap by 3% on average."}, "notes": ["In a magnet one shift for all transitions is crude, and those within an ion's own shell, which colour many such crystals, are missing. If p, d or f levels of Po form a band edge, spin–orbit coupling mixes them, which can shrink the spread between polarisations.", "The onsets share the error of HSE06's gap. In our tests on 44 magnetic insulators of 3d metals, HSE06 missed the measured gap, mostly an edge of absorption, by 0.7 eV on average, and was usually too wide.", "The remaining notes are on the crystal's structure and ground state.", "Nearly all the compounds of Fr and Po from which the hull is built are copies of like elements' compounds, so a missing competing phase is likelier than usual.", "Without spin–orbit coupling, the gap in r²SCAN+rVV10 of a compound of Pb, Bi or Po can be far wider than the real one, as it is in PbTe and Bi₂Te₃.", "With spin–orbit coupling a gap in r²SCAN+rVV10 is usually too narrow, so it needn't be nearer the real one than the gap without.", "r²SCAN+rVV10 can choose the wrong magnetic order, or give one to a crystal that really has none."], "caution": "Some of these results are doubtful; see the notes after them.", "values": {"refractive_index_at_long_wavelengths": 2.31, "electronic_permittivity": 5.32, "refractive_index_at_589_nm": 2.6, "refractive_index_at_589_nm_by_polarisation": {"along a": 2.54, "along b": 2.55, "along c": 2.72}, "birefringence_at_long_wavelengths": 0.133, "birefringence_at_589_nm": 0.179, "abbe_number": null, "onset_of_direct_absorption_at_1_per_μm_eV": 2.23, "onset_above_band_gap_eV": 0.24, "onset_of_direct_absorption_at_10_per_μm_eV": 2.92, "direct_absorption_at_589_nm_per_μm": 0, "efficiency_of_an_ideal_solar_cell_0.5_μm_thick_by_direct_absorption_percent": 15.6}, "structure": {"cell": {"a": 8.172, "b": 15.785, "c": 7.33}, "sites": [["Fr", "8j", 0.1691, 0.3545, 0], ["Mn", "4a", 0, 0, 0.25], ["Po", "8j", 0.1816, 0.1006, 0]], "relaxed_in": "r²SCAN+rVV10", "starting_structure": "a guess, made by putting other elements into another crystal's structure, with its cell estimated from like compounds, by learned potentials and a fit to DFT's volumes"}, "ground_state": {"method": "r²SCAN+rVV10", "program": "dft", "energy_above_hull_meV_per_atom": 0, "magnetic_order": "antiferromagnetic"}, "notes_on_the_results": {"notes": ["Every transition is moved up by 0.40 eV, which makes the least direct gap 2.17 eV, as in HSE06. The band gap in HSE06 is 1.99 eV, and without phonons nothing is absorbed between the two.", "The transition across r²SCAN+rVV10's least direct gap, at Γ, is allowed: its Kane energy 2|p|²/m is 1.76 eV, as a mean over polarisations (5.3 along a, 0.00 along b and 0.00 along c). Another strong transition lies only 0.09 eV higher, and isn't counted.", "Some polarisation reaches 1 per μm at 2.19 eV, and at 2.31 eV all of them do, a spread of 0.12 eV. By axis, it is first reached at 2.19 eV along a, 2.23 eV along b and 2.31 eV along c.", "Up to 9 eV, the mean ε₂, smoothed by 0.1 eV, has peaks of 6.5 at 4.1 eV and 6.0 at 4.8 eV.", "The mean index rises by 0.2553 from 656 to 486 nm, for an Abbe number of 6.3, which doesn't count, since the crystal absorbs at or near those wavelengths.", "Sunlight (AM1.5G) offers 14.7 mA/cm² above the band gap of 1.99 eV, of which a film 500 nm thick on a mirror, with no reflection at its front, absorbs 10.1 by direct transitions. With only the radiative loss of a perfect absorber with that gap, a film's efficiency would be 15.6%.", "Spin–orbit coupling, which is left out, narrows the band gap by an estimated 0.46 eV, and may move the onsets by as much. The absorption at 589 nm could then be much stronger. A solar cell's efficiency could be far from this one."]}, "run_times": {"this_property": ["HSE06 single point with band energies (10 atoms, 12 k-points, bands at 2 k-points, spin-polarised): 76 s on 32 vCPUs (Intel Xeon).", "HSE06 single point (10 atoms, 12 k-points, spin-polarised): 43 s on 32 vCPUs (Intel Xeon).", "r²SCAN+rVV10 single point with independent-particle optics, 2 runs (10 atoms, 75 k-points, spin-polarised): 71 s (1 k-point for the optics, 35 empty bands) and 13 min (88 empty bands, k·p interpolation between the k-points) on 16 vCPUs (Intel Xeon).", "Together these used 4.8 vCPU-hours."]}}